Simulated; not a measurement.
{"material": "amorphous AlNbO₄ on monolayer WS₂", "family": "amorphous insulators on monolayer channels", "design": {"channel": "WS2", "host": "Al", "guest": "Nb", "share": 0.5, "nitrogen": 0}, "what": "band alignment of amorphous AlNbO₄ and monolayer WS₂, as the mean of 10 stacks", "method": "A stack is periodic, with one perfect trigonal prismatic sheet of 12 formula units between the two faces of a film of the insulator. The film was melted and quenched alone by the learned potential PET-MAD, with every mass set to 25 u, and four hydrogens on each face, which extra anions balance (two H₂O in an oxide). Restraints kept it within 21 Å, the anions apart, and each hydrogen on an anion near its face. That potential, with D3's dispersion, laid the sheet on the film and set the stack's height. Then r²SCAN+rVV10 relaxed its atoms for up to about eight steps at Γ, and r²SCAN at one other k-point lined up the sheet and the film's middle by the potentials at their atoms. The insulator's edges are medians over 6 cells of the glass alone, which PET-MAD quenched and r²SCAN relaxed. They are from PBE0 with 1/ε∞ of exact exchange, in one snapshot of PET-MAD's zero-point and 300 K vibrations. The sheet is cut from the 2H crystal, as r²SCAN+rVV10 relaxes that. Its edges are the free sheet's in HSE06, each moved as spin–orbit coupling moves r²SCAN's. The code is our DFT code, but for the crystal, the spin–orbit shifts and the glass's ε∞, which are VASP's. VASP is version 6.6.1, in our patched build r9 for the channel, and our patched build r10 for the permittivity. Stacks and cells of the glass are tested by their structures, with limits of our own, and those that fail are left out of the means. A stack fails if its film flew apart in the melt, if its film is polarised, if it holds a molecule of N₂, or if it partly crystallised. A cell of the glass fails for either of the last two reasons, and also counts as partly crystallised if neighbouring cations' bond-order vectors q₆ overlap by over 0.5 on average. One with a bond between two anions is also run in r²SCAN on 2×2×2 k-points, and fails unless it has a gap of at least 0.5 eV there. Any that fail several tests are counted under only one. The method's own check against measurements was made without these tests. A film counts as polarised if its ions' formal charges, such as −2 for O, add up to a dipole of over 15 e Å, or if its potential varies by over 1 eV with depth. That potential is r²SCAN's at the atoms, less the bulk glass's, averaged over each of six layers 3 Å deep, and without the part that the two surfaces share in the median of this design's films. In 3 of the 6 cells of the glass that count, the conduction edge passes over a different number of empty levels in the snapshot than at rest, so its shift with the vibrations is partly a change of level. PET-MAD gives forces in two ways, as the gradient of its energy and by a quicker direct prediction, which needn't agree with it. The glass alone was quenched with the gradient. The stacks, and the glasses in the method's own check against measurements, were quenched with the direct forces. The optical permittivity is from r²SCAN in VASP.", "check_against_measurements": {"summary": "This method failed its check, against 20 barriers for holes by photoemission on MoS₂ and WS₂ of one or more layers. A change of insulator was 1.31 eV off (root mean square), where 0.5 was allowed and predicting no change gives 1.28. The values were 1.0 eV off, and the worst, one each of TiO₂ and ZnO, 2.5 eV. Three changes of channel on silica were 0.95 eV off, against 0.57. Six conduction edges by internal photoemission were from 0.4 eV too low to 1.4 eV too high. These figures are from before hydrogen was tethered to the anions in the melt. The channel's gap, which the barrier for electrons subtracts, is unchecked, as are the density, the permittivity and the bonds.", "properties": {}}, "caveats": ["A stack has a gap if r²SCAN gives it over 0.3 eV at its one k-point. The others are averaged in, and the mean is unsound if they are the majority.", "By our own rule, a cell is partly crystallised if its cations' strongest Bragg peak is over half a perfect crystal's. Glassy ones have 0.15 to 0.4 of it, and some lie between.", "The hybrid's gaps of these glasses can miss those of real films by about 2 eV either way. Silica's is 9.9 eV against a measured 8.9 (Afanas'ev and Stesmans, 2000).", "The quick quench leaves defects in some films, such as molecules of water, or silicon with under four anions."], "caution": "Some of these results are doubtful; see the notes after them.", "against_photoemission": "This very pair wasn't compared. In the check's Al₂O₃ on monolayer WS₂, the barrier for holes is 0.32 eV above one group's measured value. This design may miss by another amount.", "percent_of_stacks_with_a_gap": 100.0, "channel_gap_ev": 2.09, "values": {"electron_barrier_ev": 0.564, "hole_barrier_ev": 3.227, "insulator_gap_ev": 5.881, "density_g_cm3": 3.511, "optical_permittivity": 3.348}, "standard_errors_of_sampling": {"electron_barrier_ev": 0.098, "hole_barrier_ev": 0.095, "insulator_gap_ev": 0.076, "density_g_cm3": 0.07, "optical_permittivity": 0.053}, "standard_deviation_between_stacks_ev": 0.252, "with_the_glass_edges_from": {"r2scan": {"electron_barrier_ev": -0.208, "hole_barrier_ev": 1.923}, "hse06": {"electron_barrier_ev": 0.143, "hole_barrier_ev": 2.681}, "dielectric_dependent_pbe0_at_rest": {"electron_barrier_ev": 0.665, "hole_barrier_ev": 3.365}}, "tests_of_the_structures": {"stacks": {"calculated": 16, "passed": 10, "polarised": 6}, "cells_of_the_glass": {"calculated": 6, "passed": 6}}, "estimate_for_four_sheets": {"how": "No such stack was calculated. Four free sheets' edges are placed by the potentials at their outermost sheet's atoms, in the monolayer's line-up. They are from a 6×6 k-mesh, which can widen the gap by about 0.1 eV.", "electron_barrier_ev": 0.599, "hole_barrier_ev": 3.608, "channel_gap_ev": 1.674}, "definitions": "The barrier for holes is the channel's valence edge less the insulator's, and that for electrons is the insulator's conduction edge less the channel's. By our own rule, the glass's valence edge passes over one filled level for every 20 anions, which in oxides usually puts it 0.2 to 0.7 eV under the highest, and with nitrogen can put it further. Its conduction edge passes over up to as many empty levels that are spread over fewer than ten atoms.", "notes_on_the_results": {"caveats": ["The barriers rest on the dipoles of the film's faces, which the potential and the assumed amount of hydrogen set, and the standard errors leave that out. The potential feels no long-range field, and nothing keeps a film unpolarised. So a stack's barriers are for the film's middle, between faces whose own can differ by up to 1 eV in the stacks that count. An insulator that is grown on a sheet may meet it quite differently, and its screening of the sheet's gap isn't included."]}, "run_times": ["r²SCAN and HSE06 on the channel in our DFT code, 2 runs (3 to 12 atoms): 22 to 28 s each on 16 vCPUs (AMD EPYC, Intel Xeon).", "melt and quench of the film with PET-MAD, 16 runs (132 atoms): 2,175 to 5,385 s each on 4 vCPUs (AMD EPYC).", "relaxation of the sheet on the film with PET-MAD and D3, 16 runs (168 atoms): 297 to 723 s each on 4 vCPUs (AMD EPYC, Intel Xeon).", "r²SCAN+rVV10 relaxation of the stack in our DFT code, 16 runs (168 atoms): 68 to 136 s each on 16 vCPUs (AMD EPYC, Intel Xeon).", "melt, quench and vibrations of the glass with PET-MAD, on its energy's gradient, 6 runs (108 atoms): 4,153 to 4,322 s each on 4 vCPUs (AMD EPYC).", "r²SCAN relaxation of the glass in our DFT code, 6 runs (108 atoms): 162 to 330 s each on 16 vCPUs (AMD EPYC, Intel Xeon).", "levels of the glass in our DFT code, once with HSE06 and twice with dielectric-dependent PBE0, 6 runs (108 atoms): 221 to 320 s each on 16 vCPUs (AMD EPYC, Intel Xeon)."]}